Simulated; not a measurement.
{"formula": "Yb3Ge8", "space_group": "P-1", "property": "electric field gradients and quadrupole couplings", "method": {"name": "r²SCAN", "program": "dft", "known_error": "In our tests on 74 crystals, 83 quadrupole couplings of various elements lay typically 10% from the measured ones, and within 25% four times in five, though small ones can be far off."}, "notes": ["The gradients are for atoms at rest. Vzz is the tensor's principal value of largest size. A coupling is the size of eQVzz/h, for the isotope's tabulated quadrupole moment Q (Stone, IAEA, INDC(NDS)-0833, 2021). A site's number counts its element's sites in the structure's order.", "Spin–orbit coupling is left out, which can move the gradients at and beside Yb. In our tests it moved some heavy elements' by next to nothing, and Bi's in Bi₂Se₃ by over half.", "The remaining notes are on the crystal's structure and ground state.", "r²SCAN binds trivalent Yb too weakly, by about 0.6 eV for each Yb atom beyond its usual error, and divalent YbCl₂ by 0.4, in our tests against measurement. It also puts Yb's filled 4f levels too high, which narrows the gap of a compound of divalent Yb or closes it."], "caution": "Some of these results are doubtful; see the notes after them.", "structure": {"cell": {"a": 7.353, "b": 7.446, "c": 10.364, "alpha": 69, "beta": 70.39, "gamma": 64.64}, "sites": [["Yb", "2i", 0.162, 0.4076, 0.2262], ["Yb", "2i", 0.1715, 0.8199, 0.3721], ["Yb", "2i", 0.3192, 0.064, 0.7792], ["Ge", "2i", 0.1282, 0.8578, 0.074], ["Ge", "2i", 0.1704, 0.8038, 0.687], ["Ge", "2i", 0.1787, 0.4085, 0.93], ["Ge", "2i", 0.1784, 0.394, 0.5164], ["Ge", "2i", 0.3251, 0.0471, 0.4737], ["Ge", "2i", 0.3291, 0.0549, 0.0809], ["Ge", "2i", 0.3757, 0.6268, 0.9077], ["Ge", "2i", 0.3794, 0.4637, 0.6379]], "relaxed_in": "r²SCAN", "starting_structure": "a measured one from the Crystallography Open Database"}, "values": {"sites": {"Yb1": {"Vzz_1e21_V_per_m2": null}, "Yb2": {"Vzz_1e21_V_per_m2": null}, "Yb3": {"Vzz_1e21_V_per_m2": null}, "Ge1": {"Vzz_1e21_V_per_m2": -8.79, "asymmetry": 0.25, "Vzz_axis": "at 63° to its shortest bond (to Ge)", "isotope": "73Ge", "quadrupole_coupling_size_MHz": 41.6, "highest_NQR_line_MHz": 6.9}, "Ge2": {"Vzz_1e21_V_per_m2": 8.47, "asymmetry": 0.41, "Vzz_axis": "at 81° to its shortest bond (to Ge)", "isotope": "73Ge", "quadrupole_coupling_size_MHz": 40.1, "highest_NQR_line_MHz": 6.59}, "Ge3": {"Vzz_1e21_V_per_m2": -8.18, "asymmetry": 0.92, "Vzz_axis": "at 45° to its shortest bond (to Ge)", "isotope": "73Ge", "quadrupole_coupling_size_MHz": 38.8, "highest_NQR_line_MHz": 5.99}, "Ge4": {"Vzz_1e21_V_per_m2": 9.06, "asymmetry": 0.99, "isotope": "73Ge", "quadrupole_coupling_size_MHz": 42.9, "highest_NQR_line_MHz": 6.55}, "Ge5": {"Vzz_1e21_V_per_m2": -6.58, "asymmetry": 0.65, "Vzz_axis": "at 70° to its shortest bond (to Ge)", "isotope": "73Ge", "quadrupole_coupling_size_MHz": 31.2, "highest_NQR_line_MHz": 5.01}, "Ge6": {"Vzz_1e21_V_per_m2": -7.0, "asymmetry": 0.35, "Vzz_axis": "at 66° to its shortest bond (to Ge)", "isotope": "73Ge", "quadrupole_coupling_size_MHz": 33.2, "highest_NQR_line_MHz": 5.47}, "Ge7": {"Vzz_1e21_V_per_m2": 10.1, "asymmetry": 0.86, "Vzz_axis": "at 71° to its shortest bond (to Ge)", "isotope": "73Ge", "quadrupole_coupling_size_MHz": 47.9, "highest_NQR_line_MHz": 7.49}, "Ge8": {"Vzz_1e21_V_per_m2": -14.7, "asymmetry": 0.29, "Vzz_axis": "at 24° to its shortest bond (to Ge)", "isotope": "73Ge", "quadrupole_coupling_size_MHz": 69.9, "highest_NQR_line_MHz": 11.6}}}, "ground_state": {"method": "r²SCAN", "program": "dft", "energy_above_hull_meV_per_atom": 17, "magnetic_order": "none"}, "notes_on_the_results": {"notes": ["In 10²¹ V/m², Vzz comes out as +4.32 (asymmetry 0.45) at Yb1, −5.56 (asymmetry 0.56) at Yb2 and −2.88 (asymmetry 0.65) at Yb3. That isn't given as a value, since the f shell may be partly filled, and this calculation can't be relied on for which of its orbitals are filled.", "By Löwdin's projections, Ge4's p orbital along the axis of Vzz holds 0.80 electrons, and the two across it 1.00 each on average; Ge7's p orbital along the axis of Vzz holds 0.76 electrons, and the two across it 0.93 each on average; Ge8's p orbital along the axis of Vzz holds 1.01 electrons, and the two across it 0.77 each on average. These counts move charge from anions to cations, so they compare only between sites with like neighbours, and to about 0.03 electron. In our tests such counts followed large changes of a gradient, but not always those of about 10%.", "Where the asymmetry is near 1, Vzz's sign and axis say little.", "The remaining notes are on the crystal's structure and ground state.", "Spin–orbit coupling takes the ground state's density of states at the Fermi level from 0.64 to 1.73 per eV per atom. So large a change may come from a sharp peak, and is then unreliable."]}, "run_times": {"this_property": ["r²SCAN single point with electric field gradients, 2 runs (22 atoms): 2.1 min (224 k-points) and 2.8 min (432 k-points) on 16 vCPUs (AMD EPYC).", "r²SCAN single point (22 atoms, 224 k-points): 2.5 min on 16 vCPUs (AMD EPYC).", "Together these used 2.0 vCPU-hours."]}}